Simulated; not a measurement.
{"step": "Si–Si + HF → Si–F + H–Si", "site": "one of the stack's own Si–Si bonds", "place": "1.6 Å into the Si₀.₇₅Ge₀.₂₅ from interface 1, strained Si₀.₇₅Ge₀.₂₅(001) under SiO₂", "stack": "SiO₂ on strained Si₀.₇₅Ge₀.₂₅(001)", "series": ["the reactions of one bond (at Si89–Si104, one of the stack's own Si–Si bonds) in a stack of SiO₂ on strained Si₀.₇₅Ge₀.₂₅(001), by the reagent"], "model": "The clean cell has 208 atoms and is 10.9 × 10.9 Å in the plane. It repeats 18 Å of Si₀.₇₅Ge₀.₂₅ and 12 Å of amorphous SiO₂, with no vacuum. In the plane the Si₀.₇₅Ge₀.₂₅ has r²SCAN's lattice constant of Si (a = 5.444 Å). The alloy is ordered, but its atoms that bond to the film's anions are all Si, and so are those that bear H. Its band edges are those of a 16-atom cell of another order, which in r²SCAN lay within 0.06 eV (about 10% of the gap) of the mean of six random 64-atom ones. The film is one small, fully bonded network of about 2.2 g/cm³, which stands in for the glass. The channel's atoms with one, two and three bonds to O number 2, 5 and 2 at interface 1, and 2, 5 and 0 at interface 2. The cell has the bonds of a model of SiO₂ on Si(001). That is one of 48 networks that were annealed by switching bonds under a model of springs, with six H atoms on chosen sorts of site. The learned potential PET-MAD relaxed the lowest, and r²SCAN chose among eight for a low energy, a clean gap, a small field in the channel and a usual density. The cell was aged until 47 anneals and pushes with PET-MAD proposed nothing that r²SCAN put 0.01 eV lower. r²SCAN then relaxed its atoms and its period. A real interface has many local structures, and this is only one. The disorder of so small a cell leaves a built-in field of about 0.5 V/nm in the film, in HSE06, which shifts its levels with depth. The alloy's order has two planes of pure Si and two of half Ge in turn, which a trend with depth will follow. The three planes beside interface 2 have no Ge.", "method": "Plane-wave PAW DFT in our DFT code, with waves that fade out about a cutoff of 510 eV and end at 561, the one k-point (¼, ¼, ¼) and 0.01 eV of Gaussian smearing. A model of springs sketched routes for this step, with its possible partners and the sides from which they meet. PET-MAD and another learned potential followed those, and proposed 4 routes. The meta-GGA r²SCAN took a single point at each one's top, and relaxed the ends of each, with all atoms free in a fixed lattice. It ran a climbing-image nudged elastic band of five inner images on 4 of them, and the one with about the lowest top is given, with a preference for the named bonds and for low ends. The screened hybrid HSE06 then relaxed that route's ends and band again. The values in the double range-separated hybrid HISS are single points on HSE06's structures. The values in r²SCAN+rVV10 and the GGA RPBE are single points on r²SCAN's structures. The periodic images of each stage's fitted dipole are removed by this study's own model of layered dielectrics. Every functional's start, top and end were solved with a search for lower electronic states. This is one step at one site of one model, and another mechanism can be lower. The energies have no vibrations, tunnelling or temperature.", "known_errors": "Against 10 measured activation energies of H₂'s reaction with dangling bonds and of the H's loss, with zero-point terms, HSE06 was 0.35 eV off on average (16% of their size). That missed our marks, but beat predicting no change between like cases. The others' mean misses were: HISS 0.36 eV (17%), r²SCAN 0.39 eV (18%). At the Si and Ge of a channel, its barriers counted from H₂ in the gas were on average 0.33 eV too low (21%), and its energies to free an H atom 0.48 eV too high (18%). Some of the measured barriers count from H₂ dissolved in the oxide, which could move that first error by 0.1 eV (6%) either way. Those are all in Si, SiGe, SiC or SiO₂, and no other material's, passivant's or step's energy was checked. In 162 cases drawn at random, a wider search from another seed found a top over 0.1 eV lower in r²SCAN for 11, by up to 1.05 eV (65% of its barrier). In 124 cases, VASP's r²SCAN barrier on the same structures differed by 0.01 eV on average (0.9%).", "notes": ["In r²SCAN another route's end, with the products placed otherwise, lies 0.42 eV under this one's, so the barrier from there is that much higher."], "conventions": "The reaction energy is the end's less the start's. Each is this route's own local minimum, with the reactants or the products side by side, and their lowest form can lie well under it. Atoms keep their numbers in the clean stack, but for added ones and the site's own H, which follow those, and z runs across the layers. Each near atom is given in one periodic image, so a bond may cross the cell's edge. An IAO charge is an atom's charge in our DFT code's intrinsic atomic orbitals.", "bonds_in_HSE06": {"broken": ["Si89–Si104", "F209–H210"], "formed": ["Si89–F209", "Si104–H210"]}, "barrier_eV": {"HSE06": 2.14, "HISS": 2.26, "r²SCAN": 1.95, "r²SCAN+rVV10": 1.94, "RPBE": 1.93}, "reverse_barrier_eV": {"HSE06": 1.68, "HISS": 1.82, "r²SCAN": 1.62, "r²SCAN+rVV10": 1.62, "RPBE": 1.35}, "reaction_energy_eV": {"HSE06": 0.46, "HISS": 0.44, "r²SCAN": 0.33, "r²SCAN+rVV10": 0.31, "RPBE": 0.58}, "eV over the neutral site alone and HF in the gas": {"start": {"HSE06": -0.16, "HISS": -0.2, "r²SCAN": -0.34, "r²SCAN+rVV10": -0.49, "RPBE": 0.15}, "top": {"HSE06": 1.98, "HISS": 2.06, "r²SCAN": 1.61, "r²SCAN+rVV10": 1.45, "RPBE": 2.08}, "end": {"HSE06": 0.3, "HISS": 0.23, "r²SCAN": -0.01, "r²SCAN+rVV10": -0.18, "RPBE": 0.73}}, "agreement_of_the_functionals": {"spread_of_the_barrier": "0.33 eV, or 15% of HSE06's barrier", "all_give_the_reaction_energy_one_sign": true}, "paths": {"HSE06": {"distance_along_it_angstrom": [0.0, 1.42, 2.86, 4.42, 5.75, 7.11, 8.97], "uncorrected_energy_eV": [0.0, 0.23, 0.39, 0.91, 2.14, 1.78, 0.46], "lengths_angstrom": {"Si89–Si104": [2.33, 2.33, 2.34, 2.39, 2.68, 3.02, 3.07], "Si89–F209": [5.32, 4.35, 3.55, 3.15, 2.67, 2.36, 1.66], "Si104–H210": [4.89, 4.07, 3.27, 2.34, 1.66, 1.54, 1.48], "F209–H210": [0.94, 0.93, 0.93, 0.93, 1.46, 2.18, 2.19]}}, "r²SCAN": {"distance_along_it_angstrom": [0.0, 1.87, 3.66, 5.52, 6.67, 8.12, 9.44], "uncorrected_energy_eV": [0.0, 0.31, 0.6, 1.95, 1.52, 0.81, 0.33], "lengths_angstrom": {"Si89–Si104": [2.34, 2.33, 2.36, 2.7, 3.11, 2.88, 3.09], "Si89–F209": [5.35, 4.22, 3.35, 2.69, 2.77, 1.76, 1.66], "Si104–H210": [4.88, 3.74, 2.77, 1.65, 1.56, 1.51, 1.48], "F209–H210": [0.95, 0.93, 0.93, 1.49, 2.2, 2.04, 2.19]}}}, "hydrogen's_vibrations_in_r²SCAN": {"moving_atoms_with_all_others_held": ["H210"], "harmonic_modes_per_cm": {"start": [610, 755, 3412], "top": ["284i", 828, 1752], "end": [699, 1151, 2201]}, "zero_point_energy_to_add_eV": {"barrier": {"H": -0.136, "D": -0.096}, "reverse_barrier": {"H": -0.091, "D": -0.065}, "reaction_energy": {"H": -0.045, "D": -0.032}}}, "rates": {"about": "Estimates as (kT/h) exp(−barrier/kT), with any zero-point term above, and with no entropy or tunnelling. They are for atoms that already lie as at that end, so the supply of a reactant isn't in them. A barrier under 0.15 eV has none, nor has a path with no top between its ends, or an end that is held or that lies over a dip. The isotope ratio is from the harmonic partition functions of the modes above. An error of 0.1 eV is a factor of 18 at 125 °C, and of 6 at 400 °C.", "forward at 125 °C": {"log10_per_second": {"HSE06": -12.4, "HISS": -14.0, "r²SCAN": -10.0, "r²SCAN+rVV10": -9.9, "RPBE": -9.8}, "spread_in_decades": 4.2, "rate_over_that_with_D_for_every_moving_H": 3.6}, "forward at 400 °C": {"log10_per_second": {"HSE06": -1.9, "HISS": -2.8, "r²SCAN": -0.4, "r²SCAN+rVV10": -0.4, "RPBE": -0.3}, "spread_in_decades": 2.5, "rate_over_that_with_D_for_every_moving_H": 2.3}, "reverse at 125 °C": {"log10_per_second": {"HSE06": -7.2, "HISS": -9.0, "r²SCAN": -6.4, "r²SCAN+rVV10": -6.4, "RPBE": -3.0}, "spread_in_decades": 6.0, "rate_over_that_with_D_for_every_moving_H": 2.3}, "reverse at 400 °C": {"log10_per_second": {"HSE06": 1.3, "HISS": 0.2, "r²SCAN": 1.7, "r²SCAN+rVV10": 1.7, "RPBE": 3.7}, "spread_in_decades": 3.5, "rate_over_that_with_D_for_every_moving_H": 1.8}}, "electrons_in_HSE06": {"gap of Si₀.₇₅Ge₀.₂₅, eV": 0.91, "start": {"iao_charges": {"F209": -0.52, "H210": 0.47, "Si89": 0.47, "Si104": 1.02}}, "top": {"iao_charges": {"F209": -0.67, "H210": 0.06, "Si89": 0.69, "Si104": 1.17}}, "end": {"iao_charges": {"F209": -0.53, "H210": -0.2, "Si89": 1.02, "Si104": 1.2}}}, "ends_in_HSE06": {"start": [{"atom": "F209", "bonds_angstrom": {"H210": 0.942}}, {"atom": "H210", "bonds_angstrom": {"F209": 0.942}}, {"atom": "Si89", "bonds_angstrom": {"O107": 1.636, "Si83": 2.314, "Si104": 2.332, "Si86": 2.337}, "bond_angles_degrees": [102.4, 103.4, 106.3, 111.7, 112.2, 119.8]}, {"atom": "Si104", "bonds_angstrom": {"O196": 1.641, "O144": 1.65, "Si96": 2.306, "Si89": 2.332}, "bond_angles_degrees": [104.7, 106.8, 107.4, 108.2, 110.4, 119.3]}], "end": [{"atom": "F209", "bonds_angstrom": {"Si89": 1.66}}, {"atom": "H210", "bonds_angstrom": {"Si104": 1.477}}, {"atom": "Si89", "bonds_angstrom": {"O107": 1.612, "F209": 1.66, "Si83": 2.261, "Si86": 2.363}, "bond_angles_degrees": [88.3, 103.0, 104.3, 113.2, 116.7, 130.9]}, {"atom": "Si104", "bonds_angstrom": {"H210": 1.477, "O196": 1.636, "O144": 1.643, "Si96": 2.336}, "bond_angles_degrees": [93.8, 106.9, 108.1, 110.5, 113.7, 122.8]}]}, "near_atoms_in_HSE06_angstrom": {"start": {"H210": [2.08, 0.32, 3.47], "F209": [2.76, -0.22, 3.11], "Si104": [-1.53, -0.18, 0.21], "Si89": [-0.04, 0.82, -1.28], "O196": [-0.94, -0.97, 1.52], "O107": [0.99, 1.84, -0.53], "O144": [-2.56, 0.98, 0.77], "O197": [0.27, 2.24, 1.94], "Si83": [1.38, -0.49, -2.54], "Si97": [0.75, 2.99, 0.58], "Si92": [2.77, -1.77, -1.17], "Si96": [-2.68, -1.72, -1.06], "Si131": [-0.32, -2.26, 2.28], "O190": [1.03, -2.73, 1.57], "H106": [2.99, 0.7, 0.77], "Si86": [-1.32, 2.25, -2.62], "Si99": [1.77, -3.35, 0.25], "Si88": [-1.29, -3.13, -2.37], "Si138": [-0.03, 2.25, 3.51], "Si101": [-3.63, 2.13, 0.27], "O192": [0.63, 0.85, 4.09], "O204": [0.06, -1.78, 3.78], "Si75": [0.0, -1.82, -3.85], "Si94": [-2.56, 3.61, -1.18], "Si102": [-0.87, 4.59, 0.09], "Si134": [-0.06, -0.49, 4.74], "Ge103": [-4.03, -2.73, 0.65], "Si105": [5.26, -1.33, 1.78], "O200": [4.74, -2.38, 2.93], "O183": [3.02, -2.65, 4.89], "O172": [4.57, 1.77, 4.22], "Si117": [4.54, -2.24, 4.53], "O206": [4.94, -0.73, 4.97]}, "top, those over 0.1 Å from the start": {"H210": [0.0, 0.0, 0.0], "F209": [1.27, -0.55, 0.45], "Si104": [-1.6, -0.28, 0.35], "Si89": [0.04, 0.91, -1.41], "O196": [-1.14, -1.11, 1.66], "O107": [0.94, 2.02, -0.67], "Si92": [2.71, -1.68, -1.01], "Si131": [-0.34, -2.34, 2.39], "O190": [0.98, -2.9, 1.67], "H106": [3.24, 0.85, 1.02]}, "end, those over 0.1 Å from the start": {"H210": [-1.05, 1.11, 0.19], "F209": [0.06, -0.62, -0.55], "Si104": [-1.87, -0.06, 0.57], "Si89": [0.28, 0.74, -1.48], "O196": [-1.24, -0.93, 1.81], "O107": [1.07, 1.76, -0.52], "O144": [-3.13, 0.86, 1.1], "Si83": [1.63, -0.48, -2.82], "Si92": [2.78, -1.79, -1.27], "Si96": [-2.69, -1.59, -0.99], "Si131": [-0.4, -2.22, 2.34], "O190": [0.91, -2.55, 1.45], "H106": [2.9, 0.53, 0.89], "Si86": [-1.3, 2.14, -2.55], "Si99": [1.66, -3.27, 0.19], "Si88": [-1.29, -3.04, -2.32], "Si101": [-3.88, 2.11, 0.35], "Si94": [-2.56, 3.47, -1.09]}}, "other_routes_in_r²SCAN": ["Its top lies 0.00 eV over the given one's, and in it Si92–F209 also forms, Si104–H210 also forms and Si104–F209 doesn't change as named.", "Its top lies 0.06 eV over the given one's.", "Its top lies 0.05 eV over the given one's."], "run_times": ["r²SCAN relaxation in our DFT code (208 atoms): 37 s on 16 vCPUs (AMD EPYC).", "r²SCAN single point with a search for lower states in our DFT code, 4 runs (208 to 210 atoms): 97 to 251 s each on 16 vCPUs (AMD EPYC, AMD EPYC 9755, Intel Xeon 6975P-C, Intel Xeon Platinum 8488C).", "sketches of the reaction's routes from a model of springs: 2 s on 2 vCPUs (AMD EPYC).", "searches for saddles and their ends with a learned potential, and not DFT (210 atoms): 67 s on one shared H100.", "r²SCAN single point in our DFT code, 4 runs (210 atoms): 28 to 84 s each on 16 vCPUs (AMD EPYC, Intel Xeon, Intel Xeon 6975P-C).", "r²SCAN relaxation of a reaction's end in our DFT code, 8 runs (210 atoms): 69 to 157 s each on 16 vCPUs (AMD EPYC, AMD EPYC 9755, AMD EPYC 9R45, Intel Xeon 6975P-C, Intel Xeon Platinum 8375C).", "search of the reaction's routes with the learned potential PET-MAD (210 atoms): 874 s on 16 vCPUs (AMD EPYC).", "r²SCAN elastic band in our DFT code, 4 runs (210 atoms): 779 to 2,185 s each on 16 vCPUs (AMD EPYC 9R45, Intel Xeon 6975P-C, Intel Xeon Platinum 8375C).", "HSE06 relaxation in our DFT code (208 atoms): 221 s on 16 vCPUs (AMD EPYC).", "HSE06 single point with a search for lower states in our DFT code (208 atoms): 34 s on one H100.", "HSE06 relaxation of a reaction's end in our DFT code, 2 runs (210 atoms): 250 to 360 s each on 16 vCPUs (Intel Xeon, Intel Xeon 6975P-C).", "HSE06 elastic band in our DFT code (210 atoms): 3,252 s on 32 vCPUs (Intel Xeon).", "HSE06 single point with a search for lower states in our DFT code, 3 runs (210 atoms): 654 to 1,074 s each on 32 vCPUs (AMD EPYC, Intel Xeon).", "HISS single point with a search for lower states in our DFT code, 3 runs (210 atoms): 501 to 533 s each on 32 vCPUs (AMD EPYC).", "HISS single point with a search for lower states in our DFT code (208 atoms): 58 s on one H200.", "RPBE single point with a search for lower states in our DFT code, 4 runs (208 to 210 atoms): 51 to 180 s each on 16 vCPUs (AMD EPYC, Intel Xeon).", "r²SCAN+rVV10 single point with a search for lower states in our DFT code, 4 runs (208 to 210 atoms): 75 to 205 s each on 16 vCPUs (AMD EPYC, Intel Xeon, Intel Xeon 6975P-C).", "r²SCAN displacements of hydrogen in our DFT code, 3 runs (210 atoms): 120 to 213 s each on 16 vCPUs (AMD EPYC 9755, AMD EPYC 9R45, Intel Xeon)."]}